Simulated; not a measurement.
{"formula": "Gd2FeSbO7", "space_group": "Imma", "property": "Mössbauer parameters", "of": {"nucleus": "121Sb"}, "method": {"name": "r²SCAN", "program": "dft", "known_error": "In our tests its isomer shifts missed 16 measured ones by 0.5 mm/s on average, and its quadrupole couplings missed 83 measured ones of various elements, three of them Sb's, by 10% in the median."}, "notes": ["The parameters are for atoms at rest. Velocities are for the γ ray of 37.13 keV. They are calculated without the U, on the structure and in the magnetic order that r²SCAN+U gave. The coupling is eQVzz, for the ground level's tabulated quadrupole moment Q of −543 mb (Stone, IAEA, INDC(NDS)-0833, 2021).", "The hyperfine field rests on the calculated magnetic order, leaves out its orbital and dipolar parts, and isn't given as a value. At Sb in Pd₂MnSb it was 15% too large (Phys. Rev. C 13, OSTI 7362589).", "The isomer shift is against InSb, from the density at the nucleus by a straight line that is fitted to the measured shifts of 16 sites. In our tests that line put InSb itself at +0.47 mm/s, and not at zero. How well it ranks similar crystals hasn't been tested.", "Spin–orbit coupling is left out, which can move the gradients at and beside Gd and Sb. In our tests it moved some heavy elements' by next to nothing, and Bi's in Bi₂Se₃ by over half.", "The gradients are those of the magnetic state, whose order, uneven filling of the orbitals or slight distortion can give a site a gradient or an asymmetry that the structure's symmetry forbids.", "The remaining notes are on the crystal's structure and ground state.", "In our tests on oxides, the gap in r²SCAN with a U missed measured ones by 0.5 eV on average, and was about as often too wide as too narrow.", "r²SCAN+U can choose the wrong magnetic order, or give one to a crystal that really has none."], "caution": "The crystal's structure or ground state is in some doubt; see the notes after the results.", "values": {"sites": {"Sb": {"isomer_shift_mm_per_s": 7.86, "quadrupole_coupling_mm_per_s": -5.68, "Vzz_1e21_V_per_m2": 13.0, "asymmetry": 0.35, "Vzz_axis": "along b", "contact_hyperfine_field_T": null}}}, "structure": {"cell": {"a": 7.253, "b": 7.364, "c": 10.297}, "sites": [["Gd", "4a", 0, 0, 0], ["Gd", "4c", 0.25, 0.25, 0.25], ["Fe", "4d", 0.25, 0.25, 0.75], ["Sb", "4b", 0, 0, 0.5], ["O", "4e", 0, 0.25, 0.1265], ["O", "4e", 0, 0.25, 0.4234], ["O", "4e", 0, 0.25, 0.8356], ["O", "16j", 0.2016, 0.0374, 0.6253]], "relaxed_in": "r²SCAN+U (U = 2.5 eV on Fe)", "starting_structure": "a calculated one from the Materials Project"}, "ground_state": {"method": "r²SCAN+U", "program": "dft", "energy_above_hull_meV_per_atom": 0, "magnetic_order": "antiferromagnetic", "kind_of_order_is_decided_in_this_method": false}, "notes_on_the_results": {"notes": ["At Sb the calculation gives a contact hyperfine field of size 1.1 T.", "By Löwdin's projections, Sb's valence shell holds 0.99 s and 1.77 p electrons, of which the p orbital along the axis of Vzz holds 0.58 electrons, and the two across it 0.59 each on average. These counts move charge from anions to cations, so they compare only between sites with like neighbours, and to about 0.03 electron. In our tests an imbalance of under 0.2 electron followed the gradient poorly. In a few test crystals an s electron was worth about −19 mm/s of shift, and a p electron +1.", "The remaining notes are on the crystal's structure and ground state.", "The magnetic order is undecided, since the lowest states are too close to rank with confidence."]}, "run_times": {"this_property": ["r²SCAN single point, 2 runs (22 atoms, spin-polarised): 20 s (45 k-points) and 41 s (5×5×5 k-mesh) on 16 vCPUs (Intel Xeon).", "r²SCAN single point with electric field gradients (22 atoms, 5×5×5 k-mesh, spin-polarised): 1.9 min on 16 vCPUs (Intel Xeon).", "r²SCAN single point (22 atoms, 5×5×5 k-mesh, spin-polarised): 54 s on 16 vCPUs (AMD EPYC).", "Together these used 61 vCPU-minutes."]}}